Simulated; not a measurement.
{"formula": "Cu4SiP8", "space_group": "I4_1/a", "property": "self-trapping of a carrier as a small polaron", "of": {"carrier": "hole"}, "method": {"name": "r²SCAN supercell at one k-point, searched from several distortions in PBEsol, with the carrier's self-interaction avoided by taking its energy from an orbital of the distorted, neutral cell and its forces from a run with a twentieth of it", "program": "VASP 6.6.1, with our DFT code for the permittivities", "known_error": "In 34 cases in oxides and halides, of which only three were free holes, it agreed with measurement on whether a carrier traps itself."}, "notes": ["A starting distortion around a single atom was calculated for Cu and P, and for no other element.", "The remaining notes are on the crystal's structure and ground state.", "The gap in r²SCAN is typically 20 to 30% too narrow, by our tests."], "structure": {"origin_choice": 2, "cell": {"a": 12.182, "c": 5.7}, "sites": [["Cu", "16f", 0.0121, 0.0481, 0.6893], ["Si", "4a", 0, 0.25, 0.125], ["P", "16f", 0.0886, 0.1356, 0.3715], ["P", "16f", 0.1536, 0.4776, 0.1041]], "relaxed_in": "r²SCAN", "starting_structure": "a calculated one from the Materials Project"}, "values": {"trapping_energy_eV": 0.0}, "ground_state": {"method": "r²SCAN", "program": "our DFT code", "energy_above_hull_meV_per_atom": 8, "magnetic_order": "none"}, "notes_on_the_results": {"notes": ["The supercell has 78 atoms, and its images lie 12.1 Å apart. In that cell, at one mean-value k-point, away from Γ, VASP relaxed seven starting distortions with PBEsol, in which none bound the hole, and then the likeliest of them with r²SCAN. In r²SCAN, at that k-point, the undistorted cell's highest filled orbital is 61% on Cu and 38% on P, counting only what lies within spheres about the atoms.", "No self-trapped hole was found. From the likeliest starting structure it spread too far to count as localised in both functionals, even when the forces that it exerts on the atoms were artificially increased. So the trapping energy is given as 0. A large polaron, wider than the cell, isn't ruled out."]}, "run_times": {"this_property": ["Our DFT code, r²SCAN single point (26 atoms, 24 k-points): 16 s on 4 vCPUs (AMD EPYC).", "Our DFT code, r²SCAN DFPT Γ-point phonons, permittivity and Born charges with their ground state (26 atoms, 45 k-points, further k-points of its own for the field's response): 1.7 min on 16 vCPUs (AMD EPYC)."]}}